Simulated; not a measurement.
{"formula": "Na2AgYBr6", "space_group": "R3", "property": "refractive index and optical absorption", "method": {"name": "r²SCAN+rVV10 by independent particles, moved to HSE06's gap, without excitons, local fields, phonons or spin–orbit coupling", "program": "dft", "known_error": "In our tests on 54 crystals with direct gaps over 1.2 eV, it missed the refractive index measured below the gap by 3% on average, while Abbe numbers were about a quarter too high, and absorption near the edge was often only half the measured."}, "notes": ["The onsets rest on HSE06's gap, which is too narrow in such halides, and leave out excitons, which lower a real edge and so take back part of that error. In our tests on five, that gap lay from 1.5 eV under the measured edge of absorption to 0.3 above it.", "Coordinates of k are in the reciprocal axes of the conventional cell.", "The remaining notes are on the crystal's structure and ground state.", "r²SCAN+rVV10 puts Cu's and Ag's filled d levels too high, so such a compound's gap is typically 1 to 2 eV too narrow, and can close."], "structure": {"cell": {"a": 7.212, "c": 19.451}, "sites": [["Na", "3a", 0, 0, 0], ["Na", "3a", 0, 0, 0.492], ["Ag", "3a", 0, 0, 0.1955], ["Y", "3a", 0, 0, 0.687], ["Br", "9b", 0.0326, 0.3392, 0.7642], ["Br", "9b", 0.0308, 0.6753, 0.2641]], "relaxed_in": "r²SCAN+rVV10", "starting_structure": "a calculated one from the Alexandria database"}, "values": {"refractive_index_at_long_wavelengths": 1.84, "electronic_permittivity": 3.38, "refractive_index_at_589_nm": 1.88, "birefringence_at_long_wavelengths": 0.002, "birefringence_at_589_nm": 0.003, "abbe_number": 28, "onset_of_direct_absorption_at_1_per_μm_eV": 4.79, "onset_above_band_gap_eV": 0.19, "onset_of_direct_absorption_at_10_per_μm_eV": 5.03, "direct_absorption_at_589_nm_per_μm": 0, "efficiency_of_an_ideal_solar_cell_0.5_μm_thick_by_direct_absorption_percent": 0.0}, "ground_state": {"method": "r²SCAN+rVV10", "program": "dft", "energy_above_hull_meV_per_atom": 16, "magnetic_order": "none"}, "notes_on_the_results": {"notes": ["Every transition is moved up by 0.91 eV, which makes the least direct gap 4.71 eV, as in HSE06. The band gap in HSE06 is 4.60 eV, and without phonons nothing is absorbed between the two.", "The transition across r²SCAN+rVV10's least direct gap, at the zone-boundary point k = (0, 0.5, 1), is weak: its Kane energy 2|p|²/m is 0.02 eV, as a mean over polarisations (0.02 across c and 0.03 along c). The first transition at that point whose mean Kane energy is 1 eV or more lies 1.51 eV higher.", "The polarisations' onsets lie close together: their spread, from where one reaches 1 per μm to where all do, is 0.01 eV.", "Up to 12 eV, the mean ε₂, smoothed by 0.1 eV, has 5 peaks, of which the lowest in energy and the most prominent are 2.0 at 5.3 eV, 4.1 at 7.0 eV, 3.9 at 8.0 eV and 4.0 at 9.8 eV."]}, "run_times": {"this_property": ["HSE06 single point with band energies (10 atoms, 25 k-points, bands at 4 k-points): 19 s on 16 vCPUs (Intel Xeon).", "r²SCAN+rVV10 single point with independent-particle optics (10 atoms, 4×4×4 k-mesh, 102 bands, k·p interpolation between the k-points): 67 s on 4 vCPUs (Intel Xeon).", "r²SCAN+rVV10 single point with independent-particle optics (10 atoms, 4×4×4 k-mesh, 1 k-point for the optics, 31 empty bands): 52 s on 4 vCPUs (Intel Xeon).", "Together these used 13 vCPU-minutes."]}}